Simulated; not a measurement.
{"formula": "ScVO2(SeO3)2", "space_group": "P2_1/c", "property": "doping limits", "method": {"name": "r²SCAN supercells of the charged native defects, at one k-point, corrected for their size, and set against HSE06's band edges", "program": "VASP 6.6.1, with our DFT code for the band edges and the permittivity, and pydefect 0.10.1 for the correction", "known_error": "Where two crystals' limits differed by 0.75 eV or more, the one with the lower value had reached the higher measured carrier density in 26 of 26 p-type pairs, mostly against three oxides, and 36 of 47 n-type ones, and in wide gaps the limits can be too hopeful by 0.7 eV or more."}, "notes": ["The limits are from vacancies of Sc, V, Se and O; the vacancy of a whole SeO₃ ion; interstitial Sc, V, Se and O; the antisites O on Sc, O on V, O on Se, Sc on O, V on O, V on Sc, V on Se, Se on O, Se on Sc, Se on V, Sc on V and Sc on Se. Of the sites of O, only three were calculated. Net charges are in brackets, with any spin. With its electrons paired, each is taken at its usual charges, or, if it has none, at growing charges of both signs, up to one that is too great for it, and beyond 4 only as far as its ions' full charges lead. Unpaired electrons are tried where one of those states has a level for them. A listed state needn't be the defect's stable one anywhere in the gap, and at a high charge may include carriers that the host traps beside it. No molecular ion was calculated as an interstitial. The supercell has 96 atoms, and its images lie 9.2 Å apart. There, at one mean-value k-point, away from Γ, VASP relaxed 200 defect structures with PBEsol, and then, with r²SCAN, each defect's best at each charge that it held. A relaxation stops, often at its first step in the second functional, once it is predicted to gain under 4 meV more in the first or 8 meV in the second, and that gain is counted. One that runs out of steps may have up to 50 meV left. The size correction (after Kumagai and Oba) uses a static permittivity of 7.0 to 10.4 by axis.", "A limit is the Fermi level at which the first of these native defects costs nothing, and says nothing of whether a dopant dissolves or is shallow.", "Aligned by the mean electrostatic potential, HSE06's valence-band top lies 0.57 eV below r²SCAN's, and its conduction-band bottom 0.64 eV above r²SCAN's, whose gap is 2.75 eV with the supercell's settings. HSE06 can make a gap this wide too narrow, and both limits too hopeful. In our tests the limits were up to 0.7 eV too hopeful in main-group oxides and nitrides, and the gaps fell shortest in salts, while those of titanates and a tantalate were about right. The chemical potentials are bounded by the crystal's competing phases, calculated in our DFT code with r²SCAN at 0 K, and by O₂ at 1000 K and 1 bar, with free energies from CODATA and the NIST-JANAF tables. Any lower form of its own formula is ignored.", "The remaining notes are on the crystal's structure and ground state.", "A real form can lie above another if it is made at high pressure or temperature. DFT can also misrank two forms, as r²SCAN puts rutile above anatase, and hcp Co above bcc.", "In our tests on thirteen oxides of pentavalent V, the gap in r²SCAN was from 13% narrower than the measured one to 30% wider, and more often wider."], "caution": "The crystal's structure or ground state is in some doubt; see the notes after the results.", "values": {"host_band_gap_eV": 3.96, "p_type_limit_above_valence_band_eV": null, "n_type_limit_below_conduction_band_eV": null, "growth_for_these_limits": "the best for each doping"}, "structure": {"cell": {"a": 6.621, "b": 15.919, "c": 6.683, "beta": 92.87}, "sites": [["Sc", "4e", 0.0584, 0.1983, 0.3555], ["V", "4e", 0.3314, 0.0166, 0.3152], ["Se", "4e", 0.0417, 0.1049, 0.851], ["Se", "4e", 0.4338, 0.684, 0.9731], ["O", "4e", 0.0247, 0.1766, 0.0361], ["O", "4e", 0.07, 0.1818, 0.6776], ["O", "4e", 0.1205, 0.0688, 0.3676], ["O", "4e", 0.2088, 0.5809, 0.6926], ["O", "4e", 0.2511, 0.6836, 0.1374], ["O", "4e", 0.37, 0.2177, 0.3828], ["O", "4e", 0.4242, 0.0618, 0.1301], ["O", "4e", 0.4956, 0.5723, 0.9694]], "relaxed_in": "r²SCAN", "starting_structure": "a measured one from the Crystallography Open Database"}, "ground_state": {"method": "r²SCAN", "program": "our DFT code", "energy_above_hull_meV_per_atom": 7, "magnetic_order": "none"}, "notes_on_the_results": {"notes": ["p-type limit: not settled, since a calculation gave no energy for the O vacancy (2+) and the atoms didn't settle around one form of Se on O (4+) and one form of Se on O (6+), which might pin first. The structures that did settle put it at 0.88 eV or more, counted from the valence-band top into the gap. With the Fermi level at that value, interstitial Se (3+, spin 1/2) costs nothing. This is with chemical potentials, counted from the elements at 0 K, of −8.54 eV for Sc, −5.92 eV for V, −0.05 eV for Se and −1.10 eV for O, in equilibrium with O₂ gas at 1000 K and 1 bar, solid Sc₂(SeO₃)₃ from the Materials Project and solid ScV₃O₉ from Alexandria. The limit depends on how stable solid ScV₃O₉ really is, for which only a predicted structure was used.", "In that growth, with the Fermi level at the valence-band top, the formation energies, in the order in which the donors would pin it, are −2.64 eV for interstitial Se (3+, spin 1/2), −1.73 eV for V on Sc (2+), −3.41 eV for interstitial Se (4+), −2.20 eV for interstitial Sc (3+), −1.33 eV for Se on O (2+), −0.65 eV for V on Sc (+, spin 1/2), −2.56 eV for interstitial V (4+, spin 1/2), −3.08 eV for interstitial V (5+), −2.62 eV for Se on O (5+, spin 1/2), −2.07 eV for Se on O (4+), −0.50 eV for V on Se (+), −2.00 eV for Sc on O (4+, spin 1/2), −1.49 eV for Se on O (3+, spin 1/2), −2.88 eV for Se on O (6+), −2.39 eV for Sc on O (5+), −1.75 eV for V on O (4+, spin 3/2), −0.83 eV for the SeO₃ vacancy (2+), −1.12 eV for V on O (5+), −0.22 eV for Se on Sc (+), −0.33 eV for interstitial Sc (2+, spin 1/2), −0.39 eV for V on O (3+, spin 2), −0.33 eV for Sc on O (3+), −0.07 eV for Se on O (+, spin 1/2), 0.22 eV for Se on V (+), 0.80 eV for V on O (2+, spin 3/2), 1.74 eV for Se on Sc (3+), 1.42 eV for Sc on O (2+, spin 1/2), 0.91 eV for the SeO₃ vacancy (+, spin 1/2), 2.24 eV for Se on Sc (2+, spin 1/2), 4.32 eV for O on V (3+), 5.05 eV for O on V (2+, spin 1/2), 8.25 eV for O on Sc (3+), 5.63 eV for O on Sc (2+, spin 1/2), 3.15 eV for Sc on O (+), 3.39 eV for V on O (+, spin 1), 5.75 eV for O on V (+) and 6.24 eV for O on Sc (+). Where a defect costs more at a greater charge, by these energies it never takes that charge with the Fermi level in the gap. For O on Se (2+), a lower form of Sc on O (3+) and V on O (7+) there is only a rough estimate from PBEsol, by which each would pin the Fermi level later. Interstitial Se (3+, spin 1/2) has 2 O at 1.68 to 1.80 Å, and one Se atom has moved 1.1 Å off its site.", "n-type limit: not settled, since a calculation gave no energy for the V vacancy (5−), which might pin first. The structures that did settle put it at 0.76 eV or more, counted from the conduction-band bottom into the gap. With the Fermi level at that value, Se on V (−) costs nothing. This is with chemical potentials, counted from the elements at 0 K, of −8.51 eV for Sc, −5.87 eV for V, 0.00 eV for Se and −1.12 eV for O, in equilibrium with elemental Se, solid Sc₂(SeO₃)₃ from the Materials Project and solid ScV₃O₉ from Alexandria. The limit depends on how stable solid ScV₃O₉ really is, for which only a predicted structure was used.", "In that growth, with the Fermi level at the conduction-band bottom, the formation energies, in the order in which the acceptors would pin it, are −0.76 eV for Se on V (−), −1.09 eV for the Sc vacancy (3−), −0.72 eV for interstitial O (2−), −0.86 eV for Sc on V (3−, spin 1/2), −0.37 eV for Sc on V (2−), 0.02 eV for the Se vacancy (4−), 0.97 eV for the Se vacancy (3−, spin 1/2), 0.87 eV for Sc on Se (2−, spin 1/2), 1.88 eV for O on Se (4−), 1.21 eV for the Sc vacancy (2−, spin 1/2), 2.68 eV for O on Se (3−, spin 1/2), 2.82 eV for O on Sc (3−), 3.12 eV for O on V (3−), 1.10 eV for interstitial O (−, spin 1/2), 2.67 eV for O on Sc (2−, spin 1/2), 1.37 eV for Sc on V (−, spin 1/2), 1.41 eV for Sc on Se (−), 2.84 eV for O on V (2−, spin 1/2), 3.08 eV for O on Se (2−), 4.58 eV for V on O (2−, spin 3/2), 3.77 eV for O on Se (−, spin 1/2), 4.67 eV for O on V (−), 4.89 eV for O on Sc (−) and 4.98 eV for V on O (−, spin 1). Where a defect costs more at a greater charge, by these energies it never takes that charge with the Fermi level in the gap. For Sc on O (−) and V on O (3−) there is only a rough estimate from PBEsol, by which each would pin the Fermi level later. Se on V (−) has 3 O at 1.64 to 2.06 Å, where V had 3 O at 1.58 to 1.92 Å, and lies 0.7 Å off the site, and 2 O atoms have moved 0.8 to 0.9 Å off their sites.", "Interstitial Se (6+), interstitial Se (5+), O on Se (4+) and O on Se (3+) are left out, since each doesn't hold that charge here, and takes electrons from the valence band or from distant atoms. O on Sc (5−), O on Sc (4−), O on V (5−), O on V (4−), O on Se (6−), O on Se (5−), Sc on O (3−), Sc on O (2−), Se on O (2−) and Se on O (−) are left out, since each doesn't hold that charge here, and gives electrons to the conduction band or to distant atoms. Whether a defect holds a charge was tested only in PBEsol or r²SCAN, so a state that is left out might be held with the Fermi level between r²SCAN's band edge and HSE06's. One of the runs for each of V on O (7+), O on Sc (3−), O on Sc (2−, spin 1/2), O on V (3−), O on V (5−), O on Se (2−), O on Se (4−), O on Se (6−), Sc on O (−), Sc on O (3−) and V on O (−, spin 1) gave no usable energy, so a cheaper form may have been missed. A hole or an electron in a wide orbital that is made of a band's own states is taken to move with that band's edge from r²SCAN to HSE06. The formation energies above include that change, which is 1.14 eV for O on Sc (3+).", "The remaining notes are on the crystal's structure and ground state.", "The crystal lies 7 meV per atom above another structure of this formula, a measured one (COD 4336278) in space group P2_1/c too but with its atoms arranged differently."]}, "run_times": {"this_property": ["Our DFT code, r²SCAN single point (48 atoms, 16 k-points): 14 s on 16 vCPUs (AMD EPYC).", "Our DFT code, HSE06 single point with band energies (48 atoms, 16 k-points, bands at 1 k-point): 7.8 min on 32 vCPUs (AMD EPYC).", "Our DFT code, r²SCAN single point with band energies (48 atoms, 30 k-points, bands at 4 k-points): 20 s on 16 vCPUs (AMD EPYC).", "Our DFT code, r²SCAN DFPT Γ-point phonons, permittivity and Born charges with their ground state (48 atoms, 24 k-points, further k-points of its own for the field's response): 5.2 min on 16 vCPUs (AMD EPYC).", "pydefect, finite-size charge corrections, 255 runs: 2 to 4 s each on 4 vCPUs, summing to 12 min.", "Its runs, timed or not, include those on the perfect crystal, and any on an element, but not those behind its hull of competing phases."]}}